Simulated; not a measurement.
{"formula": "CdIn2SiAs4", "space_group": "I-42m", "property": "relaxed structure and formation energy", "method": {"name": "r²SCAN+rVV10", "program": "dft", "known_error": "On compounds with a large volume per atom in our tests, it missed measured formation enthalpies by 0.06 eV per atom and volumes by 1.7% on average. Its competing phases and elements may have used any of our builds. Put on one zero, their energies agreed within 0.13 meV per atom in nine of ten, but about one magnetic run in fifty ended in another state."}, "notes": ["A learned potential took the relaxation's first steps, and DFT finished it. No distortion of lower symmetry was looked for, except any that an order of spins or orbitals brings, so the crystal may be unstable against one.", "The hull is built from a list of measured and predicted phases of these elements, in the same method. Most of those were relaxed by a learned potential and then loosely by DFT, which in a few left the potential's cell as it was.", "Our list of phases has no other structure of this formula, so none was compared."], "caution": "Some of these results are doubtful; see the notes after them.", "values": {"formation_energy_eV_per_atom": -0.27, "energy_above_hull_meV_per_atom": 4, "cohesive_energy_eV_per_atom": 3.23, "band_gap_eV": 0.66, "gap_is_direct": true, "least_direct_gap_eV": 0.66, "density_g_per_cm3": 5.38, "volume_Å3_per_atom": 25.85, "magnetic_order": "none", "dimensions_of_bonding": 3, "is_polar": false, "nearest_neighbours_Å": {"Si–As": 2.36, "In–As": 2.63, "Cd–As": 2.66}, "neighbours": {"Cd": "4 As at 2.66 Å [CdAs₄ tetrahedron, angles 105 to 119°]", "In": "4 As at 2.63 Å [InAs₄ tetrahedron]", "Si": "4 As at 2.36 Å [SiAs₄ tetrahedron]", "As": "1 Si at 2.36 Å, 2 In at 2.63 Å and 1 Cd at 2.66 Å"}, "lowest_mixture_of_other_formulas": [{"formula": "InAs", "space_group": "F-43m", "share_of_atoms": 0.5, "formation_energy_eV_per_atom": -0.36, "structure_is_from": "the Materials Project"}, {"formula": "CdSiAs2", "space_group": "I-42d", "share_of_atoms": 0.5, "formation_energy_eV_per_atom": -0.189, "structure_is_from": "the Materials Project"}], "energy_above_that_mixture_meV_per_atom": 4}, "structure": {"cell": {"a": 5.989, "c": 11.529}, "sites": [["Cd", "2a", 0, 0, 0], ["In", "4d", 0, 0.5, 0.25], ["Si", "2b", 0, 0, 0.5], ["As", "8i", 0.2292, 0.2292, 0.3838]], "relaxed_in": "r²SCAN+rVV10", "before_relaxation": {"source": "a calculated one from the Alexandria database", "space_group": "I-42m", "cell": {"a": 6.079, "c": 11.729}, "sites": [["Cd", "2a", 0, 0, 0], ["In", "4d", 0, 0.5, 0.25], ["Si", "2b", 0, 0, 0.5], ["As", "8i", 0.2293, 0.2293, 0.3839]]}}, "notes_on_the_results": {"notes": ["With a gap as narrow as this crystal's, r²SCAN+rVV10 can put the wrong valley lowest, as it does in Ge.", "Through its 4 As, Cd shares corners with 8 In and 4 Si. Through its 4 As, In shares corners with 4 Cd, 4 In (In–As–In 108°) and 4 Si. Through its 4 As, Si shares corners with 4 Cd and 8 In.", "The formation energy is relative to hcp Cd, fcc In, diamond Si and grey As.", "No moments survive from a start with parallel spins.", "The band gap is direct, at Γ.", "At its size, the gap in r²SCAN+rVV10 is typically 20 to 40% too narrow, by our tests, and can be under half the real one."]}, "run_times": {"relaxation_and_ground_state": ["The learned potential PET-MAD, first guess at the structure, which DFT may not use (8 atoms): 13 s on 4 vCPUs (AMD EPYC).", "r²SCAN+rVV10 single point, 3 runs (8 atoms): from 10 s (256 k-points) to 22 s (200 k-points) on 4 vCPUs, summing to 44 s.", "r²SCAN+rVV10 relaxation (8 atoms, 5×5×5 k-mesh, 5 steps): 18 s on 4 vCPUs (Intel Xeon 6975P-C).", "r²SCAN+rVV10 single point with band energies, 2 runs (8 atoms, 147 k-points): 14 s (bands at 3 k-points) and 42 s (bands at 70 k-points) on 4 vCPUs (Intel Xeon Platinum 8488C).", "Together these used 8.7 vCPU-minutes."]}}